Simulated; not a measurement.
{"formula": "YGa5Al", "space_group": "P4/mmm", "property": "electric field gradients and quadrupole couplings", "method": {"name": "r²SCAN", "program": "dft", "known_error": "In our tests on 74 crystals, 83 quadrupole couplings of various elements lay typically 10% from the measured ones, and within 25% four times in five, though small ones can be far off."}, "notes": ["The gradients are for atoms at rest. Vzz is the tensor's principal value of largest size. A coupling is the size of eQVzz/h, for the isotope's tabulated quadrupole moment Q (Stone, IAEA, INDC(NDS)-0833, 2021). A site's number counts its element's sites in the structure's order."], "caution": "Some of these results are doubtful; see the notes after them.", "values": {"sites": {"Y": {"Vzz_1e21_V_per_m2": -2.05, "asymmetry": 0.0}, "Ga1": {"Vzz_1e21_V_per_m2": 5.1, "asymmetry": 0.0, "isotope": "69Ga", "quadrupole_coupling_size_MHz": 21.1, "highest_NQR_line_MHz": 10.6}, "Ga2": {"Vzz_1e21_V_per_m2": 8.94, "asymmetry": 0.16, "isotope": "69Ga", "quadrupole_coupling_size_MHz": 37.0, "highest_NQR_line_MHz": 18.6}, "Al": {"Vzz_1e21_V_per_m2": 0.0}}}, "structure": {"cell": {"a": 4.469, "c": 6.786}, "sites": [["Y", "1a", 0, 0, 0], ["Ga", "1c", 0.5, 0.5, 0], ["Ga", "4i", 0, 0.5, 0.2977], ["Al", "1b", 0, 0, 0.5]], "relaxed_in": "r²SCAN", "starting_structure": "a calculated one from the Alexandria database"}, "ground_state": {"method": "r²SCAN", "program": "dft", "energy_above_hull_meV_per_atom": 93, "magnetic_order": "none"}, "notes_on_the_results": {"notes": ["At Al, Vzz is under 0.005 in size, and is counted as zero.", "At Y, Ga1 and Ga2, a coarser mesh of k-points may change the gradient by up to a quarter, or by 0.04 × 10²¹ V/m² where it is small."]}, "run_times": {"this_property": ["r²SCAN single point with electric field gradients (7 atoms, 2,916 k-points): 12 s on 16 vCPUs (AMD EPYC).", "r²SCAN single point with electric field gradients (7 atoms, 1,372 k-points): 15 s on 4 vCPUs (AMD EPYC).", "Together these used 4.2 vCPU-minutes."]}}